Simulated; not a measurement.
{"formula": "BP", "space_group": "F-43m", "property": "the electronic and static permittivities, Born charges and optical vibrations at Γ", "method": {"name": "a repeat of the dielectric response, starting from the crystal as relaxed in r²SCAN", "program": "VASP 6.6.1", "run_in": "r²SCAN", "the_first_calculation_was_run_in": "r²SCAN", "as_run": ["VASP calculated the response to a field from finite fields, and the vibrations at Γ from displacements in r²SCAN, for the crystal as our DFT code relaxed it."], "by_quantity": ["birefringence: r²SCAN, of the electrons alone, at long wavelengths; in size", "refractive index: r²SCAN, of the electrons alone, at long wavelengths"], "the_first_calculation_in_general": "Perturbation theory gives the electronic permittivity and, except in most magnets, the Born charges. Where it can't take the ground state's functional, another stands in. Harmonic vibrations give the ions' part. Against measurements, r²SCAN's electronic permittivity was typically 5% off (HSE06's 2%), at worst 31% high or 66% low, and the top frequency 3%. Across 120 crystals, r²SCAN's static permittivity was typically 4% off below 20, and 21% above. Our DFT code gives the electrons' response and force constants. A repeat uses VASP. Our own scripts take slopes where runs give only forces or Berry phases, impose symmetry and sum rules, find the modes, and apply Gonze and Lee's formulas.", "caveats": ["VASP's response to a field is on a fixed k-mesh, and unlike our DFT code's has no test of its own error."]}, "notes": ["VASP calculated the response to a field from finite fields, and the vibrations at Γ from displacements in r²SCAN, for the crystal as our DFT code relaxed it.", "VASP's response to a field is on a fixed k-mesh, and unlike our DFT code's has no test of its own error. We set its finite fields up to 2.5 times as strong as those from which VASP warns of tunnelling."], "structure": {"cell": {"a": 4.537}, "sites": [["B", "4a", 0, 0, 0], ["P", "4c", 0.25, 0.25, 0.25]], "relaxed_in": "r²SCAN", "starting_structure": "a measured one from the Crystallography Open Database"}, "values": {"electronic_permittivity": 8.73, "static_permittivity": 8.8, "refractive_index": 2.954, "birefringence": 0, "lowest_optical_vibration_at_Γ_in_cm⁻¹": 817, "highest_vibration_at_Γ_without_the_longitudinal_shift_in_cm⁻¹": 817, "highest_vibration_at_Γ_with_the_longitudinal_shift_in_cm⁻¹": 821}, "notes_on_the_results": {"notes": ["Electronic permittivity ε∞, with the ions held: 8.73. Well below the gap and above the vibrations, the mean gives a refractive index of 2.954.", "Born charges in e, as means over directions: B −0.45, P +0.45.", "Static permittivity, with the ions free and the cell held: 8.80. The ions' part comes from the vibration at 817 cm⁻¹, whose kinetic energy is 74% B and 26% P.", "Optical vibrations at Γ, without the longitudinal shift, in cm⁻¹: 817* (×3). Those marked * are infrared-active. With the field that a long polar wave brings, the highest frequency in any direction is 821 cm⁻¹."]}, "run_times": {"this_calculation": ["VASP, r²SCAN finite-field permittivity and Born charges with their ground state (2 atoms, 10×10×10 k-mesh): 13 min on 16 vCPUs (AMD EPYC).", "VASP, r²SCAN forces in one displaced cell for Γ phonons, 2 runs (2 atoms, 7×7×7 k-mesh): 14 to 15 s each on 16 vCPUs (AMD EPYC).", "Together these used 3.6 vCPU-hours."]}}